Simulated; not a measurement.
{"formula": "LiSmEu2O4", "space_group": "Pnma", "property": "electric field gradients and quadrupole couplings", "method": {"name": "r²SCAN", "program": "our DFT code", "known_error": "In our tests on 74 crystals, none a known magnet or with a U, 83 quadrupole couplings lay typically 10% from the measured ones, but small ones can be far off, and in four salts with nearly degenerate d orbitals Fe's Mössbauer splittings were mostly 1.6 to 3 times too large."}, "notes": ["The gradients are for atoms at rest. Vzz is the tensor's principal value of largest size. A coupling is the size of eQVzz/h, for the isotope's tabulated quadrupole moment Q (Stone, IAEA, INDC(NDS)-0833, 2021). A site's number counts its element's sites in the structure's order.", "Spin–orbit coupling is left out, which can move the gradients at and beside Eu. In our tests it moved some heavy elements' by next to nothing, and Bi's in Bi₂Se₃ by over half.", "We haven't compared a gradient at Eu with measurement, so the known error doesn't cover it.", "The gradients are those of the magnetic state, whose order, uneven filling of the orbitals or slight distortion can give a site a gradient or an asymmetry that the structure's symmetry forbids. Where it makes a site's atoms differ, the largest is given. An NQR line leaves out the hyperfine field of that order, which would split it.", "In our tests on five metals of lanthanides with 4f in the core, each relaxed in both codes, our DFT code's and VASP's gradients at atoms other than the lanthanide and Pt differed by up to a quarter, and small ones and their asymmetries by more.", "Any hyperfine field from the 4f moments of Sm is left out.", "The remaining notes are on the crystal's structure and ground state.", "Sm is calculated as trivalent, with its 4f electrons held in the core, so their moment and levels are left out. Its PAW file is pslibrary's, regenerated with an added f projector that was set by agreement with VASP.", "r²SCAN can make the volume of a compound of divalent Eu 5% too small.", "r²SCAN can choose the wrong magnetic order in a metal."], "caution": "Some of these results are doubtful; see the notes after them.", "values": {"sites": {"Li": {"Vzz_1e21_V_per_m2": 0.06, "asymmetry": 0.69, "Vzz_axis": "at 80° to its shortest bond (to O)", "isotope": "7Li", "quadrupole_coupling_size_MHz": 0.057, "highest_NQR_line_MHz": 0.031}, "Sm": {"Vzz_1e21_V_per_m2": null}, "Eu1": {"Vzz_1e21_V_per_m2": -5.33, "asymmetry": 0.75, "isotope": "151Eu", "quadrupole_coupling_size_MHz": 116, "highest_NQR_line_MHz": 32.1}, "Eu2": {"Vzz_1e21_V_per_m2": -13.6, "asymmetry": 0.28, "isotope": "151Eu", "quadrupole_coupling_size_MHz": 298, "highest_NQR_line_MHz": 88.0}, "O1": {"Vzz_1e21_V_per_m2": 1.99, "asymmetry": 0.1, "isotope": "17O", "quadrupole_coupling_size_MHz": 1.23, "highest_NQR_line_MHz": 0.369}, "O2": {"Vzz_1e21_V_per_m2": -2.31, "asymmetry": 0.22, "isotope": "17O", "quadrupole_coupling_size_MHz": 1.43, "highest_NQR_line_MHz": 0.426}, "O3": {"Vzz_1e21_V_per_m2": -0.54, "asymmetry": 0.87, "isotope": "17O", "quadrupole_coupling_size_MHz": 0.331, "highest_NQR_line_MHz": 0.09}, "O4": {"Vzz_1e21_V_per_m2": -1.46, "asymmetry": 0.17, "isotope": "17O", "quadrupole_coupling_size_MHz": 0.905, "highest_NQR_line_MHz": 0.27}}}, "structure": {"cell": {"a": 11.442, "b": 3.456, "c": 11.514}, "sites": [["Li", "4c", 0.152, 0.25, 0.09], ["Sm", "4c", 0.3604, 0.25, 0.7958], ["Eu", "4c", 0.1354, 0.25, 0.575], ["Eu", "4c", 0.4015, 0.25, 0.3841], ["O", "4c", 0.0232, 0.25, 0.374], ["O", "4c", 0.2424, 0.25, 0.9566], ["O", "4c", 0.2601, 0.25, 0.2177], ["O", "4c", 0.4391, 0.25, 0.6062]], "relaxed_in": "r²SCAN", "starting_structure": "a calculated one from the Materials Project"}, "ground_state": {"method": "r²SCAN", "program": "our DFT code", "energy_above_hull_meV_per_atom": 18, "magnetic_order_without_the_4f_moments_of_Sm": "ferromagnetic", "kind_of_order_is_decided_in_this_method": false}, "notes_on_the_results": {"notes": ["In 10²¹ V/m², Vzz comes out as −7.1 (asymmetry 0.97) at Sm. That isn't given as a value, since the 4f electrons are frozen as a round shell, which leaves out their own gradient.", "At Eu1, Eu2, O1, O2, O3 and O4, a coarser mesh of k-points may change the gradient by up to a quarter, or by 0.04 × 10²¹ V/m² where it is small.", "Where the asymmetry is near 1, Vzz's sign and axis say little.", "The remaining notes are on the crystal's structure and ground state.", "The magnetic order is undecided, since the lowest states are too close to rank with confidence.", "r²SCAN puts europium's filled 4f states too high, which often closes a gap, and then makes its magnetic order unreliable. In that functional the crystal's electrons nearly fill whole bands, so the real one may well be a semiconductor."]}, "run_times": {"this_property": ["Our DFT code, r²SCAN single point with electric field gradients, 2 runs (32 atoms, spin-polarised): 94 s (108 k-points) and 3.3 min (264 k-points) on 16 vCPUs (AMD EPYC)."]}}